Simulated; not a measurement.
{"formula": "Cs2Li2SnBr6", "space_group": "C2/m", "property": "orbital make-up of the electronic states", "method": {"name": "r²SCAN+rVV10, with Löwdin's projections of the states", "program": "our DFT code", "known_error": "In our tests on 61 crystals, our DFT code and VASP agreed within 0.05 eV on a centre and 1 point on a share nine times in ten, but another choice of orbitals often changes a share by 10 to 60% of itself, and typically moves a centre by 0.1 eV, or by 0.3 for an early metal's d and 0.7 for a metal's p."}, "notes": ["Our DFT code projects the states on free atoms' orbitals, made orthogonal by Löwdin's method, and our own script averages over energy, so counts and shares are approximate.", "A shell's centre is the mean energy of the middle 80% of its filled states, over all its element's atoms, and its marks are the means around their 10% and 90% points. Its count includes its share of the bonds, so a formally empty shell has one too.", "Energies are from the valence-band top, and states are counted down to −17 eV. A shell may have gaps between its marks, so its centre is a mean and needn't be a level. Weight in a distant band can pull a mark far out, and the centre too.", "The shares of the highest filled and the lowest empty state are means over any states that are degenerate with them. Those within 0.3 eV can differ, since a flatter band nearby can outweigh that state.", "The rest of the states lies in shells that aren't named, such as most elements' outer s, or in no orbital, as between the atoms. Most metals' empty p shells aren't projected on, so their neighbours' counts and shares take in part of that weight.", "The empty d shell of Cs isn't projected on, so the other atoms' shares take in part of that weight.", "These states are calculated without spin–orbit coupling, which would split Br 4p, Cs 5p and Sn 5p.", "The remaining notes are on the crystal's structure and ground state.", "The gap of a halide in r²SCAN+rVV10 is typically 25 to 35% too narrow, by our tests."], "structure": {"cell": {"a": 13.703, "b": 7.865, "c": 8.116, "beta": 116.59}, "sites": [["Cs", "4i", 0.2193, 0, 0.6895], ["Li", "4i", 0.4335, 0, 0.2573], ["Sn", "2a", 0, 0, 0], ["Br", "4i", 0.241, 0, 0.1554], ["Br", "8j", 0.0406, 0.2498, 0.2955]], "relaxed_in": "r²SCAN+rVV10", "starting_structure": "a calculated one from the Alexandria database"}, "values": {"filled_shells": {"Cs 5p": {"electrons_per_atom": 6.0, "centre_eV": -7.64, "lower_mark_eV": -7.7, "upper_mark_eV": -7.6}, "Sn 5s": {"electrons_per_atom": 2.0, "centre_eV": -4.84, "lower_mark_eV": -7.1, "upper_mark_eV": -0.2}, "Sn 5p": {"electrons_per_atom": 1.4, "centre_eV": null, "lower_mark_eV": null, "upper_mark_eV": -2.7}, "Br 4p": {"electrons_per_atom": 5.6, "centre_eV": -2.09, "lower_mark_eV": -3.3, "upper_mark_eV": -1.3}}, "shares_within_0.3_eV_of_the_valence_band_top_percent": {"Br 4p": 68, "Sn 5s": 29, "the rest": 3}, "shares_within_0.3_eV_of_the_conduction_band_bottom_percent": {"Sn 5p": 60, "Br 4p": 12, "the rest": 27}, "shares_of_the_highest_filled_state_percent": {"Br 4p": 69, "Sn 5s": 29, "the rest": 2}, "shares_of_the_lowest_empty_state_percent": {"Sn 5p": 56, "Br 4p": 8, "the rest": 36}}, "ground_state": {"method": "r²SCAN+rVV10", "program": "our DFT code", "energy_above_hull_meV_per_atom": 66, "magnetic_order": "none"}, "notes_on_the_results": {"notes": ["Part of Sn 5p lies far down, among the s bands, which pull its lower mark down to −14.3 eV, and can pull its centre too, which comes out at −4.40 eV, so neither is given as a value.", "The highest energy at which Cs 5p holds most of the states is −7.57 eV, and the next band begins 1.05 eV above that."]}, "run_times": {"this_property": ["Our DFT code, r²SCAN+rVV10 single point with density of states (11 atoms, 4×4×4 k-mesh, 648-point k-mesh for the density of states): 30 s on 16 vCPUs (Intel Xeon)."]}}